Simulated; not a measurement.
{"formula": "NiAu5", "space_group": "Cmmm", "property": "relaxed structure and formation energy", "method": {"name": "r²SCAN", "program": "our DFT code", "known_error": "On magnetic metals in our tests, it missed measured formation enthalpies by 0.08 eV per atom and volumes by 2% on average. Its competing phases and elements may have used any of our builds. Put on one zero, their energies agreed within 0.13 meV per atom in nine of ten, but about one magnetic run in fifty ended in another state."}, "notes": ["A learned potential took the relaxation's first steps, and DFT finished it. No distortion of lower symmetry was looked for, except any that an order of spins or orbitals brings, so the crystal may be unstable against one.", "The values with spin–orbit coupling rest on a further run, with no atom moved and the spins started along c. All the others leave it out. In our tests on six compounds, our DFT code and VASP differed by 0.01 eV per atom on average in the coupling's effect on the formation energy.", "The hull is built from a list of measured and predicted phases of these elements, in the same method. Most of those were relaxed by a learned potential and then loosely by DFT, which in a few left the potential's cell as it was.", "In our tests the cohesive energies of 22 transition metals missed by 0.4 eV per atom on average, and a compound carries its elements' errors in proportion.", "The states at the Fermi level are averaged over about 0.1 eV.", "A label such as Au1 counts that element's sites, in the structure's order.", "The formation energy is relative to ferromagnetic fcc Ni and fcc Au."], "caution": "Some of these results are doubtful; see the notes after them.", "values": {"formation_energy_eV_per_atom": 0.066, "energy_above_hull_meV_per_atom": 66, "cohesive_energy_eV_per_atom": 3.56, "band_gap_eV": 0.0, "states_at_fermi_level_per_eV_per_atom": 0.43, "unenhanced_sommerfeld_coefficient_mJ_per_K2_per_mol_of_atoms": 1.01, "density_g_per_cm3": 17.61, "volume_Å3_per_atom": 16.4, "magnetic_order": "antiferromagnetic", "kind_of_order_is_decided_in_this_method": false, "net_moment_μB_per_formula_unit": 0.0, "formation_energy_with_spin_orbit_eV_per_atom": 0.054, "band_gap_with_spin_orbit_eV": 0.0, "states_at_fermi_level_with_spin_orbit_per_eV_per_atom": 0.43, "dimensions_of_bonding": 3, "is_polar": false, "nearest_neighbours_Å": {"Ni–Au": 2.78, "Au–Au": 2.8}, "neighbours": {"Ni": "12 Au (4 at 2.78, 4 at 2.84 and 4 at 2.85 Å) [cuboctahedron]", "Au1": "8 Au (4 at 2.80 and 4 at 2.82 Å) and 4 Ni at 2.85 Å [cuboctahedron]", "Au2": "10 Au at 2.80 to 2.95 Å and 2 Ni at 2.84 Å [cuboctahedron]", "Au3": "2 Ni at 2.78 Å and 10 Au at 2.82 to 3.00 Å [cuboctahedron]"}, "shortest_distances_of_other_pairs_Å": {"Ni–Ni": 3.96}, "lowest_mixture_of_other_formulas": [{"formula": "Au", "share_of_atoms": 0.833}, {"formula": "Ni", "share_of_atoms": 0.167}], "energy_above_that_mixture_meV_per_atom": 66}, "structure": {"cell": {"a": 4.084, "b": 12.153, "c": 3.965}, "sites": [["Ni", "2a", 0, 0, 0], ["Au", "2c", 0.5, 0, 0.5], ["Au", "4i", 0, 0.3376, 0], ["Au", "4j", 0, 0.1598, 0.5]], "relaxed_in": "r²SCAN", "before_relaxation": {"source": "a calculated one from the Alexandria database", "space_group": "Cmmm", "cell": {"a": 4.174, "b": 12.458, "c": 3.919}, "sites": [["Ni", "2a", 0, 0, 0], ["Au", "2c", 0.5, 0, 0.5], ["Au", "4i", 0, 0.3361, 0], ["Au", "4j", 0, 0.1587, 0.5]]}}, "notes_on_the_results": {"notes": ["Another structure of this formula, one from Alexandria in space group C2/m, lies 3 meV per atom below the crystal, which counts as a tie, and has nearly the same volume.", "The magnetic order is undecided, since the lowest states are too close to rank with confidence. Only some starts reach its moments, and DFT often gives such a metal moments that the real one lacks, so this one's may not be real."]}, "run_times": {"relaxation_and_ground_state": ["The learned potential PET-OMat, first guess at the structure, which DFT may not use (6 atoms): 11 s on 4 vCPUs (AMD EPYC).", "Our DFT code, r²SCAN single point, 11 runs: from 8 s (6 atoms, 120 k-points, spin-polarised) to 52 s (12 atoms, 144 k-points, spin-polarised, light settings) on 4 vCPUs, summing to 4.8 min.", "Our DFT code, r²SCAN single point, 3 runs (12 atoms, spin-polarised): from 11 s (144 k-points, light settings) to 85 s (486 k-points) on 16 vCPUs (Intel Xeon), summing to 2.4 min.", "Our DFT code, r²SCAN relaxation, 4 runs (6 atoms): from 14 s (864 k-points, 6 steps) to 22 s (972 k-points, 6 steps) on 16 vCPUs (Intel Xeon), summing to 74 s.", "Our DFT code, r²SCAN relaxation (6 atoms, 378 k-points, 2 steps): 11 s on 4 vCPUs (Intel Xeon).", "Our DFT code, r²SCAN single point with band energies (12 atoms, 486 k-points, bands at 320 k-points, spin-polarised): 86 s on 16 vCPUs (Intel Xeon).", "Our DFT code, r²SCAN single point with density of states, 2 runs (12 atoms, 100 k-points, 800-point k-mesh for the density of states, spin-polarised): 45 to 47 s each on 16 vCPUs (Intel Xeon).", "Our DFT code, r²SCAN+SOC single point with density of states (12 atoms, 100 k-points, 800-point k-mesh for the density of states): 2.5 min on 16 vCPUs (Intel Xeon).", "Together these used 2.8 vCPU-hours."]}}